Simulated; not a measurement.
{"formula": "Nb4V2C3S3", "space_group": "C2/c", "property": "relaxed structure and formation energy", "method": {"name": "r²SCAN", "program": "dft", "known_error": "On magnetic metals in our tests, it missed measured formation enthalpies by 0.08 eV per atom and volumes by 2% on average. Its competing phases and elements may have used any of our builds. Put on one zero, their energies agreed within 0.13 meV per atom in nine of ten, but about one magnetic run in fifty ended in another state."}, "notes": ["A learned potential took the relaxation's first steps, and DFT finished it. No distortion of lower symmetry was looked for, except any that an order of spins or orbitals brings, so the crystal may be unstable against one.", "The hull is built from a list of measured and predicted phases of these elements, in the same method. Most of those were relaxed by a learned potential and then loosely by DFT, which in a few left the potential's cell as it was.", "In our tests the cohesive energies of 22 transition metals missed by 0.4 eV per atom on average, and a compound carries its elements' errors in proportion.", "The states at the Fermi level are averaged over about 0.1 eV.", "A label such as Nb1 counts that element's sites, in the structure's order.", "Our list of phases has no other structure of this formula, so none was compared.", "r²SCAN can give a metal moments that are too large, or that the real one lacks, and can choose the wrong order."], "structure": {"cell": {"a": 9.805, "b": 5.667, "c": 11.784, "beta": 106.07}, "sites": [["Nb", "8f", 0.1149, 0.0829, 0.0967], ["Nb", "8f", 0.218, 0.0847, 0.4033], ["V", "8f", 0.0544, 0.4161, 0.9115], ["C", "4c", 0.25, 0.25, 0], ["C", "8f", 0.0804, 0.2589, 0.5], ["S", "4e", 0, 0.9006, 0.25], ["S", "8f", 0.1587, 0.4246, 0.2498]], "relaxed_in": "r²SCAN", "before_relaxation": {"source": "a calculated one from the Open Quantum Materials Database", "space_group": "C2/c", "cell": {"a": 9.765, "b": 5.633, "c": 11.87, "beta": 105.66}, "sites": [["Nb", "8f", 0.1162, 0.0793, 0.0995], ["Nb", "8f", 0.2154, 0.0853, 0.4006], ["V", "8f", 0.0583, 0.4141, 0.9157], ["C", "4c", 0.25, 0.25, 0], ["C", "8f", 0.0794, 0.262, 0.5], ["S", "4e", 0, 0.8953, 0.25], ["S", "8f", 0.1571, 0.4264, 0.2502]]}}, "values": {"formation_energy_eV_per_atom": -0.909, "energy_above_hull_meV_per_atom": 89, "cohesive_energy_eV_per_atom": 6.47, "band_gap_eV": 0.0, "states_at_fermi_level_per_eV_per_atom": 0.39, "unenhanced_sommerfeld_coefficient_mJ_per_K2_per_mol_of_atoms": 0.93, "density_g_per_cm3": 6.39, "volume_Å3_per_atom": 13.11, "magnetic_order": "antiferromagnetic", "kind_of_order_is_decided_in_this_method": true, "net_moment_μB_per_formula_unit": 0.0, "dimensions_of_bonding": 3, "is_polar": false, "nearest_neighbours_Å": {"V–C": 2.1, "Nb–C": 2.18, "V–S": 2.56}, "neighbours": {"Nb1 and Nb2": "3 C at 2.18 to 2.23 Å, 3 S at 2.59 to 2.60 Å, 4 V (1 at 2.82 and 3 at 3.27 to 3.28 Å) and 6 Nb (2 at 2.88 to 2.90 and 4 at 3.26 to 3.47 Å) [NbC₃S₃ octahedron, angles 80 to 98°]", "V": "3 C (2 at 2.10 and 1 at 2.13 Å), 3 S (2 at 2.56 and 1 at 2.57 Å), 1 V at 2.76 Å and 8 Nb (2 at 2.82, 5 at 3.27 and 1 at 3.28 Å) [VC₃S₃ octahedron, angles 75 to 100°]", "C1": "2 V at 2.13 Å and 4 Nb at 2.19 Å", "C2": "2 V at 2.10 Å and 4 Nb (2 at 2.18, 1 at 2.22 and 1 at 2.23 Å)", "S1 and S2": "2 V at 2.56 to 2.57 Å and 4 Nb at 2.59 to 2.60 Å"}, "lowest_mixture_of_other_formulas": [{"formula": "Nb6C5", "space_group": "P3_112", "share_of_atoms": 0.474, "formation_energy_eV_per_atom": -0.702, "structure_is_by_analogy": true}, {"formula": "Nb3VS6", "space_group": "P6_322", "share_of_atoms": 0.25, "formation_energy_eV_per_atom": -1.408, "structure_is_from": "the Materials Project"}, {"formula": "VS", "space_group": "P6_3/mmc", "share_of_atoms": 0.2, "formation_energy_eV_per_atom": -1.319, "structure_is_from": "the Materials Project"}, {"formula": "V6C5", "space_group": "P3_112", "share_of_atoms": 0.076, "formation_energy_eV_per_atom": -0.662, "structure_is_from": "the Materials Project"}], "energy_above_that_mixture_meV_per_atom": 89}, "notes_on_the_results": {"notes": ["Through its 3 C and 3 S, each Nb shares a face with 1 Nb, edges with 5 Nb and 4 V, and corners with 5 Nb (Nb–C/S–Nb 133 to 180°) and 4 V. Through its 3 C and 3 S, V shares a face with 1 V, edges with 8 Nb and 1 V, and corners with 8 Nb and 1 V (V–C–V 180°).", "The formation energy is relative to bcc Nb, bcc V, graphite and orthorhombic S₈."]}, "run_times": {"relaxation_and_ground_state": ["The learned potential PET-OMat, first guess at the structure, which DFT may not use (24 atoms): 8 s on 4 vCPUs (Intel Xeon).", "r²SCAN single point (24 atoms, 32 k-points, spin-polarised): 44 s on 4 vCPUs (Intel Xeon).", "r²SCAN single point, 15 runs: from 11 s (24 atoms, 144 k-points, light settings) to 2.9 min (48 atoms, 96 k-points, spin-polarised, light settings) on 16 vCPUs, summing to 12 min.", "r²SCAN relaxation, 2 runs (24 atoms, 144 k-points, spin-polarised, 6 steps): 44 to 91 s each on 16 vCPUs (Intel Xeon).", "r²SCAN single point with band energies (24 atoms, 288 k-points, bands at 219 k-points, spin-polarised): 3.1 min on 16 vCPUs (Intel Xeon).", "Together these used 4.8 vCPU-hours."]}}